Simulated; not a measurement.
{"formula": "C8H11NO2S", "space_group": "P-1", "property": "band gap", "method": {"name": "HSE06, without phonons or spin–orbit coupling, but for the values that name the coupling", "program": "dft", "known_error": "In our tests on crystals of molecules or rare-gas atoms, HSE06's gap was 2 to 4.6 eV narrower than our G₀W₀'s and 3.8 narrower than one measured band gap, though 0.3 above one edge of absorption."}, "notes": ["HSE06's band edges were sought on its k-mesh, at points where the ground state's bands lie at or near their edges, and where its own levels pointed to a narrower gap. So a place that symmetry doesn't fix is usually taken from those bands, and is only rough.", "Coordinates of k are in the reciprocal axes of the conventional cell."], "caution": "The crystal's structure or ground state is in some doubt; see the notes after the results.", "values": {"band_gap_eV": 5.04, "gap_type": "indirect", "valence_top_at": "zone-boundary point k = (0, 0, 0.5)", "conduction_bottom_at": "near k = (0.49, 0.07, −0.28)", "least_direct_gap_eV": 5.15, "least_direct_gap_at": "zone-boundary point k = (0.5, 0, −0.5)", "band_gap_with_spin_orbit_eV": 5.04}, "structure": {"cell": {"a": 5.694, "b": 9.058, "c": 8.611, "alpha": 82.34, "beta": 88.02, "gamma": 70.18}, "sites": [["C", "2i", 0.0555, 0.0671, 0.1721], ["C", "2i", 0.1116, 0.8253, 0.3499], ["C", "2i", 0.1586, 0.1663, 0.055], ["C", "2i", 0.1374, 0.1192, 0.6074], ["C", "2i", 0.2052, 0.9174, 0.2402], ["C", "2i", 0.1959, 0.8792, 0.7838], ["C", "2i", 0.2678, 0.4969, 0.7292], ["C", "2i", 0.2916, 0.9719, 0.6754], ["H", "2i", 0.0756, 0.1828, 0.9384], ["H", "2i", 0.1094, 0.5888, 0.668], ["H", "2i", 0.1235, 0.284, 0.0887], ["H", "2i", 0.2106, 0.452, 0.8427], ["H", "2i", 0.2327, 0.7104, 0.4023], ["H", "2i", 0.2134, 0.191, 0.5235], ["H", "2i", 0.3479, 0.4029, 0.6564], ["H", "2i", 0.3598, 0.111, 0.046], ["H", "2i", 0.4, 0.8741, 0.2069], ["H", "2i", 0.313, 0.6916, 0.9664], ["H", "2i", 0.4873, 0.9282, 0.6462], ["O", "2i", 0.3136, 0.5302, 0.1336], ["O", "2i", 0.4244, 0.36, 0.388], ["N", "2i", 0.3599, 0.7317, 0.8573], ["S", "2i", 0.4973, 0.5815, 0.7612]], "relaxed_in": "r²SCAN+rVV10", "starting_structure": "a measured one from the Crystallography Open Database"}, "ground_state": {"method": "r²SCAN+rVV10", "program": "dft", "energy_above_hull_meV_per_atom": 178, "band_gap_eV": 4.23, "magnetic_order": "none"}, "notes_on_the_results": {"notes": ["Spin–orbit coupling doesn't change the gap in r²SCAN on this structure, and so is taken not to change HSE06's.", "The remaining notes are on the crystal's structure and ground state.", "The crystal's relaxation moved far from the starting structure.", "Its volume ends 8% smaller and its cell's c ends 7% shorter than in the measured structure from which it began. The calculation leaves out thermal and zero-point expansion."]}, "run_times": {"this_property": ["HSE06 single point with band energies (46 atoms, 18 k-points, bands at 7 k-points): 23 s on 16 vCPUs (AMD EPYC).", "r²SCAN single point, 2 runs (46 atoms): 6 s (24 k-points) and 14 s (112 k-points) on 16 vCPUs.", "r²SCAN single point with band energies, 2 runs (46 atoms, 24 k-points): 7 s (bands at 29 k-points) and 20 s (bands at 69 k-points) on 16 vCPUs (AMD EPYC).", "r²SCAN+SOC single point with band energies (46 atoms, 24 k-points, with a search for the band edges over many further k-points): 37 s on 16 vCPUs (AMD EPYC).", "Together these used 29 vCPU-minutes.", "Of these, the runs added for a study of the band edges with spin–orbit coupling (methods run: r²SCAN, r²SCAN+SOC) used 22 vCPU-minutes.", "A calculation may also rest on runs that weren't added for it."]}}